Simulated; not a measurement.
{"formula": "Pb2Ti3O8", "space_group": "C2/m", "property": "point defect", "of": {"defect": "interstitial H"}, "method": {"name": "r²SCAN+rVV10 supercell at one k-point, searched from several starting structures in PBEsol, corrected for its size, and set against HSE06's band edges", "program": "VASP 6.6.1, with our DFT code for the band edges and the permittivity, and pydefect 0.10.1 for the correction", "known_error": "Hydrogen's levels were 0.07 eV from measured ones on average in eight semiconductors; formation energies were 0.5 eV off for Schottky and Frenkel pairs, nearly all in halides, and a like calculation of neutral oxygen vacancies was 0.8 eV off."}, "notes": ["Charges from +1 to −1 were calculated, in a supercell of 65 atoms whose images lie 9.7 Å apart. There, at one mean-value k-point, away from Γ, VASP relaxed eleven defect structures with PBEsol, and then, with r²SCAN+rVV10, the best at each charge that the defect held. A relaxation stops, often at its first step in the second functional, once it is predicted to gain under 4 meV more in the first or 8 meV in the second, and that gain is counted. One that runs out of steps may have up to 50 meV left. The size correction (after Kumagai and Oba) uses a static permittivity of 27 to 83 by axis.", "Only its likeliest places were calculated, so a lower one may have been missed. Only the nearest neighbours are listed, so longer bonds may be left out. In such a compound of Pb and Ti, HSE06's gap may be too wide as well as too narrow, and the levels' depths err with it. The edges' error also passes into the formation energies of charged states, and of those with a shallow or localised carrier.", "The remaining notes are on the crystal's structure and ground state.", "The gap in r²SCAN+rVV10 is typically 20 to 30% too narrow, by our tests."], "structure": {"cell": {"a": 12.214, "b": 5.999, "c": 5.133, "beta": 109.71}, "sites": [["Pb", "4i", 0.2933, 0, 0.8368], ["Ti", "2a", 0, 0, 0], ["Ti", "4h", 0, 0.2591, 0.5], ["O", "4i", 0.0874, 0, 0.3974], ["O", "4i", 0.4022, 0, 0.5365], ["O", "8j", 0.0905, 0.2273, 0.8908]], "relaxed_in": "r²SCAN+rVV10", "starting_structure": "a calculated one, made by putting other elements into a structure from the Materials Project or the Crystallography Open Database and relaxing it with the learned potential PET-OMat"}, "values": {"host_band_gap_eV": 2.81, "stable_charges": [1, -1], "transition_levels": [{"charges": "+1/-1", "above_valence_band_eV": 2.33, "below_conduction_band_eV": 0.49}], "formation_energy_with_fermi_level_at_valence_band_top_eV": {"+1": -0.81, "-1": 3.85}, "formation_energy_with_fermi_level_in_mid_gap_eV": 0.6, "growth_for_these_energies": {"favours_the_defect": "most", "chemical_potentials_from_elements_at_0_K_eV": {"H": -0.71}, "in_equilibrium_with": ["H₂ gas at 1000 K and 1 bar"]}}, "ground_state": {"method": "r²SCAN+rVV10", "program": "our DFT code", "energy_above_hull_meV_per_atom": 39, "magnetic_order": "none"}, "notes_on_the_results": {"notes": ["Aligned by the mean electrostatic potential, HSE06's valence-band top lies 0.37 eV below r²SCAN+rVV10's, and its conduction-band bottom 0.57 eV above r²SCAN+rVV10's, whose gap is 1.87 eV with the supercell's settings. These values leave out spin–orbit coupling, which narrows the ground state's gap by 0.06 eV. Unless it is said below, a deep level stays put while those edges move, so its depth changes by that edge's shift.", "The level (+1/−1) takes more than one electron at once (negative U), and there the charge 0 lies 0.11 eV higher with its electron self-trapped (and its self-interaction taken out).", "At a charge of +1, it has 1 O at 0.97 Å. At a charge of −1, it has 2 Pb at 2.07 to 2.21 Å and 2 O at 2.41 to 2.47 Å.", "The following capture's numbers are only for information, and aren't settled, since one of its two states is never stable. At a charge of 0 the defect can capture a hole from the valence-band top, which frees 2.43 eV. The atoms then move, by 1.2 amu^½ Å in mass-weighted distance, and give 0.68 eV to phonons, so the emission peaks at 1.76 eV. Of that relaxation, 0.31 eV is the correction for the cell's size, mostly for the ions' polarisation beyond it. The motion and its forces are only those within the cell. By the forces that set off that motion, the phonons' mean energy is 70 meV, and so the Huang–Rhys factor is 9.7. That makes the band 0.51 eV wide at half its height in the cold, and 0.55 eV at 300 K. The two states' parabolas cross 1.1 eV up, which is the classical barrier to capture without light. Any error in HSE06's gap passes into these energies. This capture is at the level (+1/0), 2.43 eV above the valence-band top and 0.38 eV below the conduction-band bottom. That isn't among the levels above, since the state at a charge of 0 misses being stable by 0.11 eV where it comes nearest. In that state the electron traps itself. 39% of its orbital is on one Ti, with 38% on another Ti nearby. The first Ti's 6 bonds to O, of 1.92 to 2.08 Å, lengthen by between 0.01 and 0.11 Å.", "With the Fermi level at the valence-band top, the formation energy is 1.63 eV at a charge of 0. By these runs that charge is never stable.", "H₂ is taken as no richer than at 1000 K and 1 bar, and all else is at 0 K. Steam and hydrogen's other gaseous compounds are counted only as solids at 0 K, so in a crystal that hydrogen reduces easily the true formation energy is higher. With the Fermi level less than 0.81 eV above the valence-band top its energy is below zero, so it would form until it had pushed the Fermi level back."]}, "run_times": {"this_property": ["Our DFT code, r²SCAN single point, 2 runs (13 atoms): 8 s (60 k-points) and 14 s (240 k-points) on 4 vCPUs (Intel Xeon 6975P-C).", "Our DFT code, r²SCAN single point with band energies, 3 runs (13 atoms): from 10 s (60 k-points, bands at 10 k-points) to 32 s (60 k-points, bands at 116 k-points) on 4 vCPUs, summing to 56 s.", "Our DFT code, HSE06 single point (13 atoms, 60 k-points): 39 s on 16 vCPUs (AMD EPYC).", "Our DFT code, r²SCAN DFPT Γ-point phonons, permittivity and Born charges with their ground state (13 atoms, 84 k-points, further k-points of its own for the field's response): 1.9 min on 4 vCPUs (Intel Xeon Platinum 8488C).", "pydefect, finite-size charge corrections, 17 runs: 2 to 4 s each on 4 vCPUs (AMD EPYC), summing to 44 s.", "Its runs, timed or not, include those on the perfect crystal, and any on an element, but not those behind its hull of competing phases."]}}